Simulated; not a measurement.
{"formula": "Ag2ZnSiTe4", "space_group": "I-4", "property": "orbital make-up of the electronic states", "method": {"name": "r²SCAN+rVV10, with Löwdin's projections of the states", "program": "our DFT code", "known_error": "In our tests on 61 crystals, our DFT code and VASP agreed within 0.05 eV on a centre and 1 point on a share nine times in ten, but another choice of orbitals often changes a share by 10 to 60% of itself, and typically moves a centre by 0.1 eV, or by 0.3 for an early metal's d and 0.7 for a metal's p."}, "notes": ["Our DFT code projects the states on free atoms' orbitals, made orthogonal by Löwdin's method, and our own script averages over energy, so counts and shares are approximate.", "A shell's centre is the mean energy of the middle 80% of its filled states, over all its element's atoms, and its marks are the means around their 10% and 90% points. Its count includes its share of the bonds, so a formally empty shell has one too.", "In our tests against measurement (in arXiv:1505.05245 and arXiv:2007.11150), r²SCAN put the d states of Zn and Cd 1.6 to 3.2 eV too high.", "Energies are from the valence-band top, and states are counted down to −12 eV, or −17 for Zn 3d, Si 3p, Te 5s and Te 5p. A shell may have gaps between its marks, so its centre is a mean and needn't be a level. Weight in a distant band can pull a mark far out, and the centre too.", "The shares of the highest filled and the lowest empty state are means over any states that are degenerate with them. Those within 0.3 eV can differ, since a flatter band nearby can outweigh that state.", "These states are calculated without spin–orbit coupling, which would split Te 5p.", "The remaining notes are on the crystal's structure and ground state.", "r²SCAN+rVV10 puts Cu's and Ag's filled d levels too high, so such a compound's gap is typically 0.6 to 1.1 eV too narrow, and can close.", "With spin–orbit coupling a gap in r²SCAN+rVV10 is usually too narrow, so it needn't be nearer the real one than the gap without."], "caution": "Some of these results are doubtful; see the notes after them.", "structure": {"cell": {"a": 6.303, "c": 11.82}, "sites": [["Ag", "2a", 0, 0, 0], ["Ag", "2c", 0, 0.5, 0.25], ["Zn", "2b", 0, 0, 0.5], ["Si", "2d", 0, 0.5, 0.75], ["Te", "8g", 0.2242, 0.2593, 0.627]], "relaxed_in": "r²SCAN+rVV10", "starting_structure": "a calculated one, made by putting other elements into a structure from the Materials Project or the Crystallography Open Database and relaxing it with the learned potential PET-OMat"}, "values": {"filled_shells": {"Ag 4d": {"electrons_per_atom": 9.9, "centre_eV": -3.93, "lower_mark_eV": -4.7, "upper_mark_eV": -2.3}, "Zn 3d": {"electrons_per_atom": 10.0, "centre_eV": -7.21, "lower_mark_eV": -7.4, "upper_mark_eV": -7.0}, "Si 3p": {"electrons_per_atom": 2.5, "centre_eV": null, "lower_mark_eV": null, "upper_mark_eV": -2.2}, "Te 5s": {"electrons_per_atom": 1.8, "centre_eV": -11.41, "lower_mark_eV": -12.6, "upper_mark_eV": -6.7}, "Te 5p": {"electrons_per_atom": 4.6, "centre_eV": -2.82, "lower_mark_eV": -5.6, "upper_mark_eV": -0.7}}, "shares_within_0.3_eV_of_the_valence_band_top_percent": {"Te 5p": 79, "Ag 4d": 15, "Si 3p": 1, "Zn 3d": 1, "the rest": 4}, "shares_within_0.3_eV_of_the_conduction_band_bottom_percent": {"Te 5p": 45, "Te 5s": 7, "Ag 4d": 2, "Si 3p": 1, "the rest": 45}, "shares_of_the_highest_filled_state_percent": {"Te 5p": 81, "Ag 4d": 14, "Zn 3d": 1, "the rest": 4}, "shares_of_the_lowest_empty_state_percent": {"Te 5s": 24, "Te 5p": 20, "Ag 4d": 1, "the rest": 55}}, "ground_state": {"method": "r²SCAN+rVV10", "program": "our DFT code", "energy_above_hull_meV_per_atom": 1, "magnetic_order": "none"}, "notes_on_the_results": {"notes": ["Part of Si 3p lies far down, among the s bands, which pull its lower mark down to −11.5 eV, and can pull its centre too, which comes out at −5.24 eV, so neither is given as a value.", "The rest of the states lies in shells that aren't named, such as most elements' outer s, or in no orbital, as between the atoms. At the conduction-band bottom it is so large that the named shells are a poor description. Most metals' empty p shells aren't projected on, so their neighbours' counts and shares take in part of that weight."]}, "run_times": {"this_property": ["Our DFT code, r²SCAN+rVV10 single point with density of states (8 atoms, 5×5×5 k-mesh, 10×10×10 k-mesh for the density of states): 28 s on 16 vCPUs (AMD EPYC)."]}}